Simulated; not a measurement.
{"formula": "Sr2Sc2Bi2S", "space_group": "I4/mmm", "property": "relaxed structure and formation energy", "method": {"name": "r²SCAN+rVV10", "program": "dft", "known_error": "On compounds with a large volume per atom in our tests, it missed measured formation enthalpies by 0.06 eV per atom and volumes by 1.7% on average. Its competing phases and elements may have used any of our builds. Put on one zero, their energies agreed within 0.13 meV per atom in nine of ten, but about one magnetic run in fifty ended in another state."}, "notes": ["A learned potential took the relaxation's first steps, and DFT finished it. No distortion of lower symmetry was looked for, except any that an order of spins or orbitals brings, so the crystal may be unstable against one.", "The values with spin–orbit coupling rest on a further run, with no atom moved and the spins started along c. All the others leave it out. In our tests on four compounds of Pb, formation energies lay 0.12 eV per atom below measured enthalpies on average without the coupling, and 0.03 below with it.", "The hull is built from a list of measured and predicted phases of these elements, in the same method. Most of those were relaxed by a learned potential and then loosely by DFT, which in a few left the potential's cell as it was.", "In our tests the cohesive energies of 22 transition metals missed by 0.4 eV per atom on average, and a compound carries its elements' errors in proportion.", "Without spin–orbit coupling, which lowers free atoms of Tl, Pb, Bi and Po, the cohesive energy is too high.", "The states at the Fermi level are averaged over about 0.1 eV.", "Our list of phases has no other structure of this formula, so none was compared."], "caution": "Some of these results are doubtful; see the notes after them.", "structure": {"cell": {"a": 4.893, "c": 17.079}, "sites": [["Sr", "4e", 0, 0, 0.1718], ["Sc", "4c", 0, 0.5, 0], ["Bi", "4e", 0, 0, 0.3745], ["S", "2a", 0, 0, 0]], "relaxed_in": "r²SCAN+rVV10", "before_relaxation": {"source": "a calculated one from the Alexandria database", "space_group": "I4/mmm", "cell": {"a": 4.937, "c": 17.225}, "sites": [["Sr", "4e", 0, 0, 0.1717], ["Sc", "4c", 0, 0.5, 0], ["Bi", "4e", 0, 0, 0.3754], ["S", "2a", 0, 0, 0]]}}, "values": {"formation_energy_eV_per_atom": -1.294, "energy_above_hull_meV_per_atom": 46, "cohesive_energy_eV_per_atom": 4.22, "band_gap_eV": 0.0, "states_at_fermi_level_per_eV_per_atom": 0.69, "unenhanced_sommerfeld_coefficient_mJ_per_K2_per_mol_of_atoms": 1.63, "density_g_per_cm3": 5.81, "volume_Å3_per_atom": 29.21, "magnetic_order": "ferromagnetic", "kind_of_order_is_decided_in_this_method": true, "net_moment_μB_per_formula_unit": 1.41, "formation_energy_with_spin_orbit_eV_per_atom": -1.272, "band_gap_with_spin_orbit_eV": 0.0, "states_at_fermi_level_with_spin_orbit_per_eV_per_atom": 0.7, "dimensions_of_bonding": 3, "is_polar": false, "nearest_neighbours_Å": {"Sc–S": 2.45, "Sr–S": 2.93, "Sc–Bi": 3.25}, "neighbours": {"Sr": "1 S at 2.93 Å and 5 Bi (1 at 3.46 and 4 at 3.55 Å)", "Sc": "2 S at 2.45 Å (180° apart), 4 Bi at 3.25 Å and 4 Sc at 3.46 Å", "Bi": "4 Sc at 3.25 Å and 5 Sr (1 at 3.46 and 4 at 3.55 Å)", "S": "4 Sc at 2.45 Å and 2 Sr at 2.93 Å [SSc₄Sr₂ octahedron]"}, "shortest_distances_of_other_pairs_Å": {"Sr–Sc": 3.82}, "lowest_mixture_of_other_formulas": [{"formula": "Sc5Bi3", "space_group": "Pnma", "share_of_atoms": 0.352, "formation_energy_eV_per_atom": -0.734, "structure_is_from": "the Materials Project"}, {"formula": "SrS", "space_group": "Fm-3m", "share_of_atoms": 0.286, "formation_energy_eV_per_atom": -2.489, "structure_is_from": "the Materials Project"}, {"formula": "Sr2Sc3Bi4", "space_group": "P2_1/c", "share_of_atoms": 0.198, "formation_energy_eV_per_atom": -0.942, "structure_is_by_analogy": true}, {"formula": "Sr3Bi2", "space_group": "R-3", "share_of_atoms": 0.165, "formation_energy_eV_per_atom": -1.116, "structure_is_by_analogy": true}], "energy_above_that_mixture_meV_per_atom": 46}, "notes_on_the_results": {"notes": ["The formation energy is relative to fcc Sr (ferromagnetic in r²SCAN+rVV10, unlike the real metal; the moments lower that metal by about 8 meV per Sr atom), hcp Sc (ferromagnetic in r²SCAN+rVV10, unlike the real metal; the moments lower that metal by about 40 meV per Sc atom), rhombohedral Bi and orthorhombic S₈.", "DFT often gives a metal weak moments that the real one lacks, so this one's may not be real."]}, "run_times": {"relaxation_and_ground_state": ["The learned potential PET-MAD, first guess at the structure, which DFT may not use (7 atoms): 13 s on 4 vCPUs (Intel Xeon).", "r²SCAN+rVV10 single point, 5 runs (7 atoms): from 8 s (243 k-points, light settings) to 24 s (392 k-points, spin-polarised) on 4 vCPUs (AMD EPYC), summing to 73 s.", "r²SCAN+rVV10 single point, 8 runs (spin-polarised): from 10 s (7 atoms, 243 k-points, light settings) to 44 s (28 atoms, 108 k-points, light settings) on 16 vCPUs (AMD EPYC), summing to 2.0 min.", "r²SCAN+rVV10 relaxation, 2 runs (spin-polarised): 13 s (7 atoms, 243 k-points, 5 steps) and 23 s (14 atoms, 196 k-points, 4 steps) on 16 vCPUs (AMD EPYC).", "r²SCAN+rVV10 single point with band energies (7 atoms, 392 k-points, bands at 127 k-points, spin-polarised): 16 s on 16 vCPUs (AMD EPYC).", "r²SCAN+rVV10 single point with density of states (7 atoms, 147 k-points, 1,176-point k-mesh for the density of states, spin-polarised): 15 s on 16 vCPUs (AMD EPYC).", "r²SCAN+rVV10+SOC single point with density of states (7 atoms, 147 k-points, 1,176-point k-mesh for the density of states): 32 s on 16 vCPUs (AMD EPYC).", "Together these used 65 vCPU-minutes."]}}